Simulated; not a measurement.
{"formula": "GdCuW2O8", "space_group": "P-1", "property": "magnetocrystalline anisotropy and orbital moments", "method": {"name": "r²SCAN with spin–orbit coupling, in the projected form, by second variation, and then self-consistently", "program": "dft", "known_error": "On insulators of Gd and Eu in our tests, the results that passed our checks missed the measured anisotropy by up to 0.4 meV for each such atom. r²SCAN has no unique form for spins that can tilt. On 60 random magnets with small cells, in the DFT code but with older PAW data and coarser k-meshes, the spin–orbit part in its multicollinear form, which we trust less, differed from the projected form's by a median of 21%, and had the other sign for 6."}, "notes": ["These values belong to the calculated collinear order, which may well not be the real one, and another order would have others.", "A half-filled f shell has next to no orbital moment, so its own anisotropy is small. In our tests on gadolinium and on compounds of it and of europium, the results that passed our checks missed the measured anisotropy by up to 0.4 meV for each such atom in insulators, in r²SCAN, and by up to 1.8 in metals, in PBEsol.", "The anisotropy is for 0 K, and includes the dipolar energy. We haven't tested the orbital moments against measurements.", "The remaining notes are on the crystal's structure and ground state.", "r²SCAN binds monovalent Cu in oxides too weakly against divalent Cu and the metal, by about 0.1 eV for each Cu atom in our test against measurement. So it makes Cu₂O unstable against CuO and Cu, though the real one is stable.", "The gap in r²SCAN is typically 20 to 30% too narrow, by our tests.", "r²SCAN can choose the wrong magnetic order, or give one to a crystal that really has none."], "caution": "Some of these results are doubtful; see the notes after them.", "values": {"anisotropy_constant_MJ_per_m3": 0.18, "anisotropy_energy_meV_per_magnetic_atom": 0.17, "easy_axis": "[1 −0.58 0.44]", "direction_is_clear_of_the_known_error": false, "spin_magnetisation_T": 0.54, "orbital_moments_μB": {"spins along [1 −0.58 0.44]": {"Gd": 0.016}, "spins along [1 0.70 −0.79]": {"Gd": 0.014}}}, "structure": {"cell": {"a": 7.018, "b": 7.282, "c": 7.394, "alpha": 114.45, "beta": 115.82, "gamma": 90.59}, "sites": [["Gd", "2i", 0.1767, 0.2849, 0.4512], ["Cu", "2i", 0.2735, 0.6835, 0.0588], ["W", "2i", 0.2521, 0.2957, 0.0189], ["W", "2i", 0.3524, 0.8926, 0.7055], ["O", "2i", 0.0304, 0.3072, 0.0822], ["O", "2i", 0.1363, 0.9845, 0.8017], ["O", "2i", 0.172, 0.3351, 0.7756], ["O", "2i", 0.1807, 0.6349, 0.558], ["O", "2i", 0.2868, 0.9821, 0.504], ["O", "2i", 0.3842, 0.1827, 0.2616], ["O", "2i", 0.4489, 0.5432, 0.2419], ["O", "2i", 0.4845, 0.8288, 0.0171]], "relaxed_in": "r²SCAN", "starting_structure": "a measured one from the Crystallography Open Database"}, "ground_state": {"method": "r²SCAN", "program": "dft", "energy_above_hull_meV_per_atom": 21, "magnetic_order": "ferromagnetic", "kind_of_order_is_decided_in_this_method": false}, "notes_on_the_results": {"notes": ["Spin–orbit coupling is added to the collinear state by second variation, and then self-consistently. In r²SCAN the spin moments within atomic spheres are Gd 6.86 μB. Without spin–orbit coupling, and on a rough k-mesh, the gap is about 1.6 eV. With the coupling, the narrowest in the self-consistent runs is 1.49 eV.", "The easiest direction comes out as [1 −0.58 0.44]. Spins along [1 0.70 −0.79] cost 0.165 meV per magnetic atom more, and along [0.52 0.86 1], the hardest, 0.168. The barrier between the first two is K = 0.176 MJ/m³. K is less than semilocal functionals can miss by for half-filled f shells, so which direction is easier isn't settled.", "In meV per magnetic atom, the energy along [1 0.70 −0.79] less that along [1 −0.58 0.44] is made of +0.152 from spin–orbit coupling in second variation, −0.003 from making it self-consistent and +0.017 from the dipolar fields between the atoms (without a sample's shape). Half the change in each element's spin–orbit energy is Gd +0.137, Cu +0.003, W −0.002, O +0.005. That splits what two elements cause together equally between them, and would add up to the first part if second order were exact.", "Orbital moments are means over a site's atoms, projected on orthogonalised (Löwdin) atomic orbitals, in second variation, and positive where parallel to the atom's spin.", "The anisotropy field 2|K|/M would be 0.82 T and the hardness 0.87, but no field, magnetic hardness or energy product is given as a value, since K's sign isn't settled.", "The dipolar part is summed over the spin density of the run without spin–orbit coupling. It leaves out each atom's field on itself, taking an atom to be all the points that lie nearest to it. With touching spheres as the atoms, it would be +0.018 meV per magnetic atom, in place of +0.017.", "In its projected form, r²SCAN sees the spin density only along the direction that is being tested, so a tilt of the spins away from that direction has no exchange field.", "The finest k-mesh has 288 points, with a smearing of 0.05 eV. The directions are compared by their free energies at that smearing. The PAW data and the cutoff, of 594 eV, are the defaults of the DFT code.", "The remaining notes are on the crystal's structure and ground state.", "The magnetic order is undecided, since the lowest states are too close to rank with confidence."]}, "run_times": {"this_property": ["r²SCAN single point (24 atoms, 36 k-points, spin-polarised): 19 s on 16 vCPUs (Intel Xeon).", "NumPy and SciPy, dipolar sum over the spin density: 12 s on 16 vCPUs (Intel Xeon).", "r²SCAN single point with force-theorem magnetic anisotropy, continued from the converged state (24 atoms, 36 k-points, 288-point k-mesh for the non-self-consistent bands, spin-polarised): 3.8 min on 16 vCPUs (Intel Xeon).", "r²SCAN+SOC single point, 6 runs (24 atoms, 288 k-points, non-collinear): 5.2 to 5.5 min each on 16 vCPUs (Intel Xeon), summing to 32 min.", "Together these used 9.8 vCPU-hours."]}}